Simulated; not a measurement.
{"formula": "Ti2S", "space_group": "Pnnm", "property": "optical response and colour of a metal", "method": {"name": "r²SCAN", "program": "dft", "known_error": "In our tests on 21 metals, its reflectance near 633 nm missed the measured one by 4 percentage points in the median, but by 19 to 28 in copper, TiN and AuAl₂, and in an earlier test by 38 in VN."}, "notes": ["The spectrum is that of independent particles, without local fields or spin–orbit coupling. The free electrons' damping isn't calculated, but taken as 0.1 eV. The transitions between bands are smeared by 0.1 eV, and their lifetimes, which would smooth peaks and dips, are left out.", "A reflectance is a flat surface's at normal incidence, and the colour is that of its mirror reflection in daylight. They and ε are means over polarisations. The film is free-standing and has that mean ε, and the sunlight is AM1.5G. The sphere is far smaller than the wavelength, and a value for a range is a mean over photon energy.", "The lowest plasmon is taken as the first energy at which ε₁ rises through zero with an ε₂ under 2, or under 5 if that zero is sharp. The strongest peak of energy loss can lie far higher. Over 8 eV ε₁ often grazes zero, so the plasmon can be many eV wide, and another zero could have counted. Its energy hasn't been tested against measurement."], "caution": "The crystal's structure or ground state is in some doubt; see the notes after the results.", "values": {"unscreened_plasma_energy_of_free_electrons_eV": 2.23, "least_unscreened_plasma_energy_over_polarisations_eV": 1.89, "polarisation_of_plasmon_and_onset": "along c", "lowest_plasmon_eV": 21.29, "interband_onset_eV": null, "reflectance_percent": {"450 nm": 52, "550 nm": 53, "633 nm": 56, "650 nm": 56}, "permittivity_at_633_nm": {"ε1": -0.2, "ε2": 23}, "interband_ε2": {"0.5 eV": 66, "0.75 eV": 51, "1 eV": 35, "1.25 eV": 31, "1.5 eV": 28, "2 eV": 22, "3 eV": 15, "5 eV": 7.4}, "plasmonic_quality_−ε1/ε2_at_633_nm": 0.01, "colour_CIELAB": {"L*": 78, "a*": 1, "b*": 2, "C*": 2}, "sunlight_absorbed_by_an_opaque_piece_percent": 42, "daylight_through_a_10_nm_film_percent": 22, "width_of_hyperbolic_range_eV": 0.0, "absorption_of_a_small_sphere_in_water_um2_per_um3": {"400 to 700 nm": 14, "700 to 1350 nm": 4.7}, "mean_interband_ε2_from_800_to_2500_nm": 40}, "structure": {"cell": {"a": 11.335, "b": 13.991, "c": 3.315}, "sites": [["Ti", "4g", 0.0301, 0.1105, 0], ["Ti", "4g", 0.0894, 0.5793, 0], ["Ti", "4g", 0.3104, 0.7086, 0], ["Ti", "4g", 0.3472, 0.48, 0], ["Ti", "4g", 0.3813, 0.9224, 0], ["Ti", "4g", 0.4113, 0.2434, 0], ["S", "4g", 0.0662, 0.2939, 0], ["S", "4g", 0.1857, 0.8509, 0], ["S", "4g", 0.2541, 0.089, 0]], "relaxed_in": "r²SCAN", "starting_structure": "a measured one from the Crystallography Open Database"}, "ground_state": {"method": "r²SCAN", "program": "dft", "energy_above_hull_meV_per_atom": 0, "magnetic_order": "none"}, "notes_on_the_results": {"notes": ["The free electrons' plasma energy is 2.23 eV (1.9 along a, 2.0 along b and 2.7 along c). The plasmon is given for light polarised along c, where the crystal conducts best. That polarisation's ε₁ first rises through zero at 1.25 eV, but with an ε₂ of 29 that is too damped to count as a plasmon. The lowest zero that is sharp, or has little loss, is the plasmon at 21.29 eV.", "For light polarised along c, the ε₂ of the transitions between bands is already over 1 at 0.3 eV, the lowest energy that is looked at, so no onset is given. A clear window, in which it stays under 1 just above the plasmon, is looked for only where the plasmon lies under 5 eV.", "At 633 nm, by axis, ε is 1.5 + 22i along a, −1.3 + 24i along b and −0.83 + 22i along c. Depending on the polarisation, it reflects 54% along a, 58% along b and 56% along c, a contrast of 4 points.", "The absorption of a small sphere of it in water has no strong, clear peak between 0.5 and 5 eV, but rises to 65 μm² per μm³ by 5 eV. The sphere's plasmon needs ε₁ near −3.5 and a small ε₂.", "From 0.50 eV to 1.24 eV, ε₁ is negative for one polarisation and positive for another, and that is the widest of several such stretches. But to count as hyperbolic it has to be larger in size than ε₂ in both, and no such range is 0.05 eV wide. Within that stretch it comes nearest at 1.02 eV, where ε is 4.8 + 34i along a, 3.4 + 38i along b and −4.8 + 34i along c.", "The remaining notes are on the crystal's structure and ground state.", "Learned potentials relaxed some other structures of this formula and put them higher, and DFT didn't calculate them, so one may still be lower."]}, "run_times": {"this_property": ["r²SCAN single point with independent-particle optics (36 atoms, 120 k-points, 280 empty bands): 2.3 h on 16 vCPUs (AMD EPYC)."]}}